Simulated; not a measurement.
{"formula": "Ba7Sn(BO3)6", "space_group": "R-3", "property": "refractive index and optical absorption", "method": {"name": "r²SCAN by independent particles, moved to HSE06's gap, without excitons, local fields, phonons or spin–orbit coupling", "program": "dft", "known_error": "In our tests on 54 crystals with direct gaps over 1.2 eV, it missed the refractive index measured below the gap by 3% on average, while Abbe numbers were about a quarter too high, and absorption near the edge was often only half the measured."}, "notes": ["The remaining notes are on the crystal's structure and ground state.", "The gap in r²SCAN is typically 20 to 30% too narrow, by our tests."], "values": {"refractive_index_at_long_wavelengths": 1.74, "electronic_permittivity": 3.02, "refractive_index_at_589_nm": 1.76, "refractive_index_at_589_nm_by_polarisation": {"across c": 1.76, "along c": 1.75}, "birefringence_at_long_wavelengths": 0.003, "birefringence_at_589_nm": 0.003, "abbe_number": 56, "onset_of_direct_absorption_at_1_per_μm_eV": 5.89, "onset_above_band_gap_eV": 0.46, "onset_of_direct_absorption_at_10_per_μm_eV": 6.89, "direct_absorption_at_589_nm_per_μm": 0, "efficiency_of_an_ideal_solar_cell_0.5_μm_thick_by_direct_absorption_percent": 0.0}, "structure": {"cell": {"a": 13.11, "c": 9.603}, "sites": [["Ba", "3a", 0, 0, 0], ["Ba", "18f", 0.0357, 0.4665, 0.3037], ["Sn", "3b", 0, 0, 0.5], ["B", "18f", 0.0571, 0.1913, 0.2518], ["O", "18f", 0.0067, 0.2537, 0.2021], ["O", "18f", 0.0315, 0.1494, 0.3907], ["O", "18f", 0.0383, 0.866, 0.1755]], "relaxed_in": "r²SCAN", "starting_structure": "a measured one from the Crystallography Open Database"}, "ground_state": {"method": "r²SCAN", "program": "dft", "energy_above_hull_meV_per_atom": 0, "magnetic_order": "none"}, "notes_on_the_results": {"notes": ["Every transition is moved up by 1.12 eV, which makes the least direct gap 5.50 eV, as in HSE06. The band gap in HSE06 is 5.43 eV, and without phonons nothing is absorbed between the two.", "The transition across r²SCAN's least direct gap, at Γ, is forbidden or nearly so: its Kane energy 2|p|²/m is under 0.01 eV. The first transition at that point whose mean Kane energy is 1 eV or more lies 0.65 eV higher.", "Direct absorption that is under 1 per μm, but can still matter in a thick piece, begins at the least direct gap of 5.50 eV.", "The polarisations' onsets lie close together: their spread, from where one reaches 1 per μm to where all do, is 0.03 eV.", "Up to 13 eV, the mean ε₂, smoothed, has a peak of 3.5 at 10.8 eV.", "The onsets share the error of HSE06's gap. In our tests on crystals other than halides to which it gave 4 to 6 eV, HSE06 missed 14 measured band gaps by 0.4 eV on average, nearly always too narrow, and 28 edges of absorption by as much, either way."]}, "run_times": {"this_property": ["HSE06 single point with band energies (32 atoms, 3×3×3 k-mesh, bands at 1 k-point): 44 s on 16 vCPUs (AMD EPYC).", "r²SCAN single point with independent-particle optics, 2 runs (32 atoms, 54 k-points): 13 s (1 k-point for the optics, 92 empty bands) and 7.2 min (135 empty bands) on 16 vCPUs (AMD EPYC).", "Together these used 2.2 vCPU-hours."]}}